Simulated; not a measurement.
{"formula": "Mn2Ti3Nb(PO4)6", "space_group": "R3", "property": "effective masses", "method": {"name": "r²SCAN+U without spin–orbit coupling or phonons, as the bare bands' conductivity masses, averaged over each edge's carriers at 300 K", "program": "The DFT code and BoltzTraP2 26.3.1"}, "notes": ["A carrier's mass is the harmonic mean over directions.", "The distance to the next band is the least at one k-point, among the states within 0.1 eV of the edge.", "The moments are held in their order, which a real crystal may have lost at 300 K. Another order, even of nearly the same energy, can halve or double a heavy mass.", "Values are capped at 50 mₑ. A heavier mass is only rough, and the interpolation's noise can make it far too light.", "These masses can depend strongly on the U, and with the same U two codes differed by a quarter in one of our tests. Real carriers in such a crystal may hop as small polarons, which are left out.", "The remaining notes are on the crystal's structure and ground state.", "In our tests on oxides, the gap in r²SCAN with a U missed measured ones by 0.5 eV on average, and was about as often too wide as too narrow.", "r²SCAN+U can choose the wrong magnetic order, or give one to a crystal that really has none."], "caution": "Some of these results are doubtful; see the notes after them.", "structure": {"cell": {"a": 8.719, "c": 20.943}, "sites": [["Mn", "3a", 0, 0, 0.0045], ["Mn", "3a", 0, 0, 0.4995], ["Ti", "3a", 0, 0, 0.1444], ["Ti", "3a", 0, 0, 0.3555], ["Ti", "3a", 0, 0, 0.6414], ["Nb", "3a", 0, 0, 0.8546], ["P", "9b", -0.0012, 0.7037, 0.7467], ["P", "9b", 0.0001, 0.2935, 0.2494], ["O", "9b", -0.0105, 0.1927, 0.1893], ["O", "9b", 0.0066, 0.8158, 0.8066], ["O", "9b", -0.0054, 0.1979, 0.3104], ["O", "9b", 0.0242, 0.8343, 0.4232], ["O", "9b", 0.0129, 0.1801, 0.9197], ["O", "9b", 0.1387, 0.6714, 0.3544], ["O", "9b", 0.164, 0.6843, 0.744], ["O", "9b", 0.1636, 0.48, 0.2432]], "relaxed_in": "r²SCAN+U (U = 1.7 eV on Mn and 1.4 eV on Ti)", "starting_structure": "a calculated one from the Materials Project"}, "values": {"electron_mass_mₑ": "over 50", "electron_masses_by_direction_mₑ": {"in the ab plane": "over 50", "along c": "over 50"}, "electron_density_of_states_mass_mₑ": 18, "effective_density_of_conduction_states_at_300_K_per_cm3": 2e+21, "distance_to_the_next_conduction_band_of_its_spin_eV": 0.18, "hole_mass_mₑ": 21, "hole_masses_by_direction_mₑ": {"in the ab plane": 46, "along c": 10}, "hole_density_of_states_mass_mₑ": 9.1, "effective_density_of_valence_states_at_300_K_per_cm3": 6.9e+20, "distance_to_the_next_valence_band_of_its_spin_eV": 0.02}, "ground_state": {"method": "r²SCAN+U", "program": "dft", "energy_above_hull_meV_per_atom": 17, "magnetic_order": "antiferromagnetic", "kind_of_order_is_decided_in_this_method": false}, "notes_on_the_results": {"notes": ["Electrons: 8500 mₑ in the ab plane and 870 along c, with a harmonic mean of 2200. Their density-of-states mass, with all bands and valleys, is 18.4 mₑ. At the edge's own wavevector, the next band of its spin lies 0.20 eV higher. Among the states within 0.1 eV of the edge, that vertical distance falls to about 0.18 eV.", "The gap of these bands, 0.66 eV, is well under HSE06's, 1.35, but HSE06 can overstate the gaps of such compounds, so either may be the nearer.", "The magnetic cell is twice as large as the crystal's primitive cell. That folds the bands, so the next band can be the same one, brought from another wavevector.", "The remaining notes are on the crystal's structure and ground state.", "The magnetic order is undecided, since the lowest states are too close to rank with confidence."], "on_the_method": {"known_error": "We have no test on magnets or on bands as narrow as its electrons' and holes', whose masses depend strongly on the functional and the U, and whose real carriers often hop as small polarons."}}, "run_times": {"this_property": ["r²SCAN+U single point with band energies, 5 runs (72 atoms, 64 k-points, spin-polarised): from 45 s (bands at 1 k-point) to 18 min (bands at 320 k-points) on 16 vCPUs (AMD EPYC), summing to 40 min.", "BoltzTraP2, band interpolation and Boltzmann transport (72 atoms, 18 bands, 74 irreducible k-points): 3 s on 4 vCPUs (AMD EPYC).", "Together these used 11 vCPU-hours."]}}